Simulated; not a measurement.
{"formula": "LiGdF4", "space_group": "I4_1/a", "property": "the electronic and static permittivities, Born charges and optical vibrations at Γ", "method": {"name": "the dielectric response, starting from the crystal as relaxed in PBEsol", "program": "our DFT code", "run_in": "PBEsol", "as_run": ["Our DFT code calculated the response to a field and the vibrations at Γ by perturbation theory in PBEsol, for the relaxed crystal, in its magnetic order."], "by_quantity": ["birefringence: PBEsol, of the electrons alone, at long wavelengths; in size", "refractive index: PBEsol, of the electrons alone, at long wavelengths"], "in_general": "Perturbation theory gives the electronic permittivity and, except in most magnets, the Born charges. Where it can't take the ground state's functional, another stands in. Harmonic vibrations give the ions' part. Against measurements, r²SCAN's electronic permittivity was typically 5% off (HSE06's 2%), at worst 31% high or 66% low, and the top frequency 3%. Across 120 crystals, r²SCAN's static permittivity was typically 4% off below 20, and 21% above. Our DFT code gives the electrons' response and force constants. A repeat uses VASP. Our own scripts take slopes where runs give only forces or Berry phases, impose symmetry and sum rules, find the modes, and apply Gonze and Lee's formulas."}, "notes": ["Our DFT code calculated the response to a field and the vibrations at Γ by perturbation theory in PBEsol, for the relaxed crystal, in its magnetic order."], "structure": {"origin_choice": 2, "cell": {"a": 5.211, "c": 10.886}, "sites": [["Li", "4a", 0, 0.25, 0.125], ["Gd", "4b", 0, 0.25, 0.625], ["F", "16f", 0.1623, 0.0296, 0.7943]], "relaxed_in": "PBEsol", "starting_structure": "a calculated one, made by putting other elements into a structure from the Materials Project or the Crystallography Open Database and relaxing it with the learned potential PET-OMat"}, "values": {"electronic_permittivity": 2.47, "static_permittivity": 8.7, "refractive_index": 1.572, "birefringence": 0.047, "lowest_optical_vibration_at_Γ_in_cm⁻¹": 119, "highest_vibration_at_Γ_without_the_longitudinal_shift_in_cm⁻¹": 440, "highest_vibration_at_Γ_with_the_longitudinal_shift_in_cm⁻¹": 550}, "notes_on_the_results": {"notes": ["Electronic permittivity ε∞, with the ions held: 2.42 in the plane of a and b and 2.57 along c, with a mean of 2.47. Well below the gap and above the vibrations, the mean gives a refractive index of 1.572, and the birefringence is 0.047, with the higher index for a field along c.", "Born charges in e, as means over directions: Li +1.12, Gd +3.70, F −1.21 (principal values −1.71, −1.19 and −0.72).", "Static permittivity, with the ions free and the cell held: 8.59 in the plane of a and b and 8.92 along c, with a mean of 8.70. Of the 6.23 that the ions add to the mean, 1.97 comes from the vibration at 127 cm⁻¹ (kinetic energy 90% F), 1.11 from that at 187 cm⁻¹ (85% F and 13% Gd) and 1.05 from that at 266 cm⁻¹ (77% F and 18% Gd). The polar vibrations' mean frequency, weighted by what each adds and taken over inverse squares, is 182 cm⁻¹.", "Optical vibrations at Γ, without the longitudinal shift, run from 119 to 440 cm⁻¹, and number 33. The lowest one's kinetic energy is 70% Gd and 29% F, and the highest one's 70% Li and 30% F. With the field that a long polar wave brings, the highest frequency in any direction is 550 cm⁻¹, and that vibration's kinetic energy is 59% Li and 36% F."]}, "run_times": {"this_calculation": ["Our DFT code, PBEsol DFPT Γ-point phonons, permittivity and Born charges with their ground state (12 atoms, 75 k-points, spin-polarised): 1.7 min on 16 vCPUs (AMD EPYC)."]}}